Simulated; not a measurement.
{"material": "amorphous SiO₂/largely crystalline HfO₂ with an oxide layer of 75% Al and 25% Sc", "family": "dipole layers between amorphous silica and largely crystalline hafnia", "design": {"dopant": "Sc", "codopant": "Al", "share": 75}, "added_cations_1e14_per_cm2": {"Al": 5.44, "Sc": 1.81}, "method": "Learned potentials made this structure. NEP89 quenched the two films, and PET-MAD relaxed them, and then, with every mass set to 25 u, melted the middle of the stack at 5000 K, held it at 3200 K for 4.5 ps, cooled it to 1400 K in 9 ps and then to 100 K, and relaxed it. r²SCAN at 500 eV (PAW, Γ point, dipole correction) then relaxed it for up to 12 steps, towards 0.12 eV/Å. Atoms tagged 0 stayed where the potentials put them, and those tagged 2 moved as one body. The undoped stacks' and crystalline oxides' values were calculated beforehand in the DFT code, with the same PAW files. A threshold shift is the vacuum step of a blank, which is the same stack with a layer of HfO₂, less this stack's.", "check_against_measurements": "This method missed its check: for six elements, differences between mean shifts were 0.32 V off, where 0.25 was allowed and predicting no change gives 0.44. That supports a large change's direction, and not its size. The other quantities are unchecked. Measured with Al alone, in other stacks: +40 mV for each 10¹⁴/cm² (Suarez-Segovia et al., IEEE Electron Device Letters), and +0.12 V for 0.56 nm of its oxide (Zheng et al., IEEE Transactions on Electron Devices, 2022). Measured with Sc alone, in other stacks: −0.05 V for a whole film of its oxide, with fixed charge taken out (Adachi et al., ECS Transactions 11(4), 157, 2007).", "limits": "There is no silicon channel, gate metal or fixed charge, and the layer was put at the interface by hand. The potentials have no explicit long-range electrostatics. PET-MAD's energies favour large dipoles more than r²SCAN's do, so it probably exaggerates differences between layers. The slab's free faces can set its gap. The melt's height is fixed by an assumed volume for each oxide, which the added thickness mostly repeats.", "note": "This is one small glass. Its step scatters from glass to glass by 0.6 to 1.2 V, depending on the layer, so only the mean of many is a prediction. A state's shares are as the DFT code divides it among the atoms, and another division would give other shares.", "zero_of_the_shifts": "The blank only adds HfO₂ to HfO₂, which should shift nothing, yet its vacuum step lies 0.26 ± 0.05 V from that of the stack with no layer, for an unknown cause. So the zero of these shifts is unsure by about that much, and those from the blank were mostly more negative than the measured ones.", "threshold_shift_of_all_cells_V": {"mean": 0.098, "standard_error": 0.076, "cells": 128, "mean_from_the_stack_with_no_layer": 0.363}, "r2SCAN": {"vacuum_step_hafnia_less_silica_eV": -1.083, "slab_gap_eV": 4.259, "highest_filled_state_shares": {"O": 0.95, "Si": 0.0, "Hf": 0.04, "Al": 0.01, "Sc": 0.0}, "lowest_empty_state_shares": {"O": 0.4, "Si": 0.0, "Hf": 0.6, "Al": 0.0, "Sc": 0.0}, "threshold_shift_V": -0.505, "largest_force_left_eV_per_angstrom": 0.116, "dopants": {"Al": {"effective_coordination_number": 4.05, "oxygen_bond_angstrom": 1.791, "share_of_its_oxygens_on_Si": 0.35, "share_of_its_oxygens_on_Hf": 0.61}, "Sc": {"effective_coordination_number": 5.34, "oxygen_bond_angstrom": 2.114, "share_of_its_oxygens_on_Si": 0.2, "share_of_its_oxygens_on_Hf": 0.8}}, "Si_O_Si_bridges": 44, "oxygens_on_one_Si": 8, "O_O_bonds": 0}, "structure_from_the_learned_potentials": {"cell_angstrom": [10.5, 10.5, 28.0], "elements": "O Si O O Si O O O O O O O Si Si O O Si Si O O Si O O O O O O Si Si O Si Si O Si Si Si O Si O O O Si Si O O O O O Si Si O O Si Si O O O O O O Si O O O O Si O O O O Si O O O O Hf O O Hf O O O O O O O Hf O O O O O O Hf O O O O Hf O O O Hf Hf O O Hf Hf O O O O O O O O Hf O Hf O Hf Hf O Hf O Hf O Hf O Hf Hf O Hf O O Hf O Hf Hf O O Hf O Hf O O O Al Al O Sc O O Sc O O O Al O Al O Al O Al", "tags": "11101010001001110000010010011111101100010101111100010010000101001011001012222211221111222121212211221211112221111112122212222121211121212221121111111111111111111111", "positions_angstrom": [[1.854, 3.484, 9.884], [1.678, 8.136, 11.607], [10.491, 1.485, 10.237], [10.174, 3.996, 5.045], [4.765, 2.012, 10.829], [6.128, 1.006, 5.522], [4.138, 2.528, 9.439], [4.032, 7.667, 8.146], [0.287, 7.834, 7.36], [8.171, 8.088, 7.71], [3.742, 1.098, 11.622], [9.475, 1.37, 5.436], [5.433, 10.312, 6.417], [3.304, 3.899, 9.323], [9.656, 9.256, 9.693], [8.767, 10.476, 11.627], [9.619, 8.668, 8.11], [2.504, 10.096, 6.678], [2.319, 4.42, 5.423], [2.261, 8.677, 5.876], [0.765, 8.012, 5.816], [6.902, 7.153, 9.734], [1.303, 0.606, 6.306], [10.314, 9.224, 5.205], [7.98, 7.528, 12.09], [5.412, 8.695, 6.099], [7.575, 3.194, 5.346], [4.266, 7.133, 13.056], [3.604, 10.013, 11.74], [4.031, 4.978, 10.322], [6.746, 6.896, 11.325], [9.305, 0.387, 10.052], [9.963, 4.064, 9.671], [4.936, 7.294, 6.842], [4.969, 4.748, 11.669], [0.418, 3.078, 10.548], [6.409, 2.52, 7.649], [6.594, 1.3, 8.71], [6.242, 6.45, 7.289], [9.447, 5.239, 17.056], [8.523, 5.543, 8.268], [8.308, 0.595, 13.204], [10.264, 0.127, 6.09], [8.168, 1.046, 9.13], [0.349, 3.389, 12.107], [5.391, 7.53, 11.959], [6.488, 5.296, 11.469], [6.741, 0.633, 13.42], [9.132, 2.937, 5.753], [0.816, 5.0, 5.677], [6.099, 10.469, 7.9], [2.048, 7.813, 10.023], [6.217, 2.586, 6.024], [9.75, 4.507, 8.142], [2.721, 7.347, 12.576], [9.269, 3.171, 7.357], [0.504, 5.069, 7.275], [4.152, 6.164, 5.965], [0.719, 6.55, 5.112], [4.117, 9.332, 10.329], [3.755, 4.588, 6.196], [4.298, 5.454, 12.967], [2.544, 9.824, 8.27], [3.454, 4.271, 7.76], [0.176, 7.908, 12.03], [7.463, 6.754, 8.282], [5.121, 3.167, 11.886], [6.062, 1.284, 10.237], [3.888, 0.28, 6.276], [4.923, 3.544, 5.697], [3.201, 8.626, 9.181], [9.679, 10.195, 7.552], [0.808, 9.171, 17.454], [2.779, 2.317, 20.935], [0.053, 2.309, 21.13], [4.183, 7.558, 21.425], [2.811, 0.56, 22.886], [8.063, 0.561, 22.887], [0.06, 0.693, 17.502], [7.094, 6.592, 17.328], [0.047, 5.805, 21.134], [8.057, 4.06, 22.901], [1.474, 0.527, 18.985], [6.709, 4.168, 18.543], [3.932, 1.337, 14.48], [3.852, 1.893, 17.171], [9.43, 4.056, 21.426], [2.807, 4.057, 22.896], [0.372, 0.554, 22.945], [1.468, 7.284, 18.9], [2.771, 5.803, 20.938], [3.663, 3.984, 15.668], [8.02, 5.803, 20.94], [8.146, 5.671, 18.768], [8.03, 2.319, 20.94], [0.054, 9.304, 21.126], [9.36, 2.403, 17.193], [3.927, 7.62, 19.355], [1.521, 2.308, 22.518], [8.06, 7.556, 22.891], [0.752, 3.33, 15.088], [5.619, 7.563, 22.955], [5.4, 3.888, 16.86], [8.181, 5.867, 15.443], [5.591, 9.913, 15.737], [9.18, 3.998, 19.356], [4.183, 4.06, 21.425], [6.772, 2.311, 22.522], [5.3, 9.308, 21.134], [1.604, 5.317, 17.148], [9.311, 0.544, 19.202], [1.869, 7.601, 15.69], [8.967, 7.576, 19.182], [3.689, 4.013, 19.151], [6.522, 4.697, 15.566], [0.369, 7.557, 22.95], [2.601, 2.23, 15.516], [5.623, 0.56, 22.948], [9.435, 7.554, 21.422], [5.616, 4.06, 22.954], [7.989, 9.429, 18.769], [4.189, 0.561, 21.422], [2.808, 7.556, 22.893], [6.767, 5.809, 22.526], [5.304, 2.312, 21.133], [7.879, 2.41, 18.632], [5.296, 5.811, 21.139], [2.423, 9.118, 18.912], [2.778, 9.307, 20.937], [2.966, 5.935, 18.758], [5.624, 7.8, 16.413], [1.443, 0.456, 15.792], [1.52, 9.304, 22.518], [7.15, 7.781, 15.097], [8.03, 9.307, 20.938], [2.766, 2.122, 18.866], [0.366, 4.055, 22.952], [9.44, 0.556, 21.42], [6.77, 9.308, 22.52], [4.03, 0.5, 19.294], [9.151, 1.849, 13.627], [1.516, 5.804, 22.522], [6.815, 0.648, 18.979], [5.315, 0.374, 17.572], [4.372, 9.522, 13.071], [3.482, 9.365, 17.172], [6.174, 8.959, 18.013], [2.036, 9.304, 16.104], [5.207, 0.163, 14.161], [4.415, 7.28, 14.686], [0.413, 7.065, 17.093], [9.576, 7.467, 15.648], [4.298, 6.146, 17.123], [3.024, 5.895, 15.542], [6.387, 2.123, 17.055], [2.014, 9.714, 11.842], [8.917, 9.643, 13.85], [10.058, 3.369, 13.682], [9.119, 4.754, 14.187], [9.189, 8.707, 12.235], [1.326, 2.595, 17.5], [8.559, 8.856, 15.422], [8.77, 9.888, 16.874], [0.144, 3.806, 16.794]]}, "structure_after_r2SCAN": {"cell_angstrom": [10.5, 10.5, 28.0], "elements": "O Si O O Si O O O O O O O Si Si O O Si Si O O Si O O O O O O Si Si O Si Si O Si Si Si O Si O O O Si Si O O O O O Si Si O O Si Si O O O O O O Si O O O O Si O O O O Si O O O O Hf O O Hf O O O O O O O Hf O O O O O O Hf O O O O Hf O O O Hf Hf O O Hf Hf O O O O O O O O Hf O Hf O Hf Hf O Hf O Hf O Hf O Hf Hf O Hf O O Hf O Hf Hf O O Hf O Hf O O O Al Al O Sc O O Sc O O O Al O Al O Al O Al", "tags": "11101010001001110000010010011111101100010101111100010010000101001011001012222211221111222121212211221211112221111112122212222121211121212221121111111111111111111111", "positions_angstrom": [[1.841, 3.364, 9.725], [1.625, 8.05, 11.495], [10.51, 1.4, 10.103], [10.174, 3.996, 5.045], [4.758, 1.96, 10.83], [6.128, 1.006, 5.522], [4.161, 2.488, 9.43], [4.032, 7.667, 8.146], [0.287, 7.834, 7.36], [8.171, 8.088, 7.71], [3.753, 0.971, 11.554], [9.475, 1.37, 5.436], [5.433, 10.312, 6.417], [3.302, 3.842, 9.295], [9.677, 9.197, 9.678], [8.768, 10.372, 11.521], [9.619, 8.668, 8.11], [2.504, 10.096, 6.678], [2.319, 4.42, 5.423], [2.261, 8.677, 5.876], [0.765, 8.012, 5.816], [6.883, 7.095, 9.723], [1.303, 0.606, 6.306], [10.314, 9.224, 5.205], [8.002, 7.347, 12.039], [5.412, 8.695, 6.099], [7.575, 3.194, 5.346], [4.235, 7.21, 12.966], [3.545, 9.906, 11.667], [3.953, 4.923, 10.336], [6.739, 6.762, 11.291], [9.308, 0.333, 9.98], [9.968, 4.031, 9.662], [4.936, 7.294, 6.842], [4.881, 4.693, 11.686], [0.44, 2.975, 10.436], [6.409, 2.52, 7.649], [6.594, 1.3, 8.71], [6.242, 6.45, 7.289], [9.527, 4.909, 16.764], [8.523, 5.543, 8.268], [8.299, 0.433, 13.083], [10.264, 0.127, 6.09], [8.163, 1.012, 9.094], [0.458, 3.193, 12.002], [5.4, 7.436, 11.872], [6.422, 5.176, 11.45], [6.722, 0.449, 13.191], [9.132, 2.937, 5.753], [0.816, 5.0, 5.677], [6.099, 10.469, 7.9], [1.975, 7.763, 9.909], [6.217, 2.586, 6.024], [9.75, 4.507, 8.142], [2.697, 7.277, 12.422], [9.269, 3.171, 7.357], [0.504, 5.069, 7.275], [4.152, 6.164, 5.965], [0.719, 6.55, 5.112], [4.093, 9.223, 10.294], [3.755, 4.588, 6.196], [4.218, 5.451, 12.963], [2.544, 9.824, 8.27], [3.454, 4.271, 7.76], [0.145, 7.777, 11.935], [7.463, 6.754, 8.282], [4.991, 3.11, 11.921], [6.094, 1.295, 10.25], [3.888, 0.28, 6.276], [4.923, 3.544, 5.697], [3.157, 8.586, 9.138], [9.679, 10.195, 7.552], [0.936, 8.805, 17.162], [2.98, 1.938, 20.611], [0.254, 1.93, 20.806], [4.384, 7.179, 21.101], [3.012, 0.181, 22.562], [8.264, 0.181, 22.563], [0.22, 0.334, 17.208], [7.141, 6.259, 17.139], [0.248, 5.426, 20.81], [8.258, 3.68, 22.577], [1.667, 0.145, 18.664], [6.875, 3.818, 18.294], [4.016, 1.094, 14.211], [3.999, 1.532, 16.865], [9.631, 3.676, 21.102], [3.008, 3.678, 22.572], [0.574, 0.175, 22.621], [1.615, 6.928, 18.611], [2.972, 5.424, 20.614], [3.747, 3.661, 15.428], [8.222, 5.424, 20.616], [8.291, 5.322, 18.473], [8.231, 1.94, 20.616], [0.255, 8.924, 20.802], [9.523, 2.057, 16.901], [4.099, 7.225, 19.02], [1.722, 1.929, 22.194], [8.261, 7.177, 22.567], [0.846, 3.058, 14.867], [5.82, 7.184, 22.631], [5.481, 3.576, 16.641], [8.22, 5.584, 15.203], [5.744, 9.672, 15.515], [9.392, 3.646, 19.034], [4.384, 3.68, 21.101], [6.973, 1.932, 22.198], [5.501, 8.929, 20.81], [1.666, 4.934, 16.897], [9.516, 0.16, 18.916], [1.896, 7.197, 15.404], [9.171, 7.217, 18.85], [3.886, 3.643, 18.789], [6.572, 4.397, 15.331], [0.57, 7.178, 22.626], [2.682, 1.927, 15.266], [5.824, 0.18, 22.624], [9.636, 7.175, 21.098], [5.817, 3.68, 22.63], [8.165, 9.079, 18.486], [4.39, 0.182, 21.098], [3.009, 7.177, 22.569], [6.968, 5.429, 22.202], [5.505, 1.933, 20.808], [8.054, 2.083, 18.334], [5.498, 5.432, 20.815], [2.574, 8.73, 18.602], [2.979, 8.928, 20.613], [3.083, 5.555, 18.439], [5.644, 7.497, 16.284], [1.606, 0.08, 15.514], [1.721, 8.925, 22.194], [7.154, 7.481, 14.919], [8.231, 8.928, 20.614], [2.929, 1.744, 18.557], [0.567, 3.676, 22.628], [9.641, 0.176, 21.096], [6.971, 8.929, 22.196], [4.214, 0.142, 18.985], [9.145, 1.676, 13.508], [1.717, 5.424, 22.198], [7.027, 0.329, 18.711], [5.522, 0.099, 17.325], [4.295, 9.273, 12.977], [3.622, 8.892, 16.852], [6.325, 8.673, 17.784], [2.152, 8.896, 15.803], [5.268, -0.081, 14.002], [4.402, 7.226, 14.588], [0.478, 6.724, 16.828], [9.598, 7.187, 15.425], [4.39, 5.774, 16.816], [3.145, 5.567, 15.176], [6.534, 1.832, 16.799], [1.951, 9.639, 11.75], [8.881, 9.464, 13.699], [10.121, 3.144, 13.531], [9.176, 4.543, 13.917], [9.164, 8.581, 12.086], [1.469, 2.242, 17.236], [8.56, 8.559, 15.207], [8.885, 9.596, 16.613], [0.289, 3.507, 16.583]]}, "run_times": ["melt and quench of 2 cells with the learned potential PET-MAD, 64 runs (164 atoms): 2,439 to 7,395 s each on 4 vCPUs (AMD EPYC, Intel Xeon).", "r²SCAN relaxation, 128 runs (164 atoms): 96 to 941 s each on 16 vCPUs (AMD EPYC, Intel Xeon).", "HSE06 single point, 4 runs (164 atoms): 360 to 808 s each on 16 vCPUs (AMD EPYC, Intel Xeon)."]}